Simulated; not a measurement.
{"formula": "NbCuGeSi", "space_group": "P4/nmm", "property": "optical response and colour of a metal", "method": {"name": "r²SCAN", "program": "dft", "known_error": "In our tests on 21 metals, its reflectance near 633 nm missed the measured one by 4 percentage points in the median, but by 19 to 28 in copper, TiN and AuAl₂, and in an earlier test by 38 in VN."}, "notes": ["The spectrum is that of independent particles, without local fields or spin–orbit coupling. The free electrons' damping isn't calculated, but taken as 0.1 eV. The transitions between bands are smeared by 0.1 eV, and their lifetimes, which would smooth peaks and dips, are left out.", "A reflectance is a flat surface's at normal incidence, and the colour is that of its mirror reflection in daylight. They and ε are means over polarisations. The film is free-standing and has that mean ε, and the sunlight is AM1.5G. The sphere is far smaller than the wavelength, and a value for a range is a mean over photon energy.", "r²SCAN puts the filled d bands of Cu too high, so any transitions from them begin too low, in a true metal by some tenths of an eV.", "The lowest plasmon is taken as the first energy at which ε₁ rises through zero with an ε₂ under 2, or under 5 if that zero is sharp. The strongest peak of energy loss can lie far higher. Over 8 eV ε₁ often grazes zero, so the plasmon can be many eV wide, and another zero could have counted. Its energy hasn't been tested against measurement."], "structure": {"origin_choice": 2, "cell": {"a": 3.617, "c": 8.903}, "sites": [["Nb", "2c", 0.25, 0.25, 0.2787], ["Cu", "2a", 0.75, 0.25, 0], ["Ge", "2c", 0.25, 0.25, 0.8123], ["Si", "2b", 0.75, 0.25, 0.5]], "relaxed_in": "r²SCAN", "starting_structure": "a calculated one from the Open Quantum Materials Database"}, "values": {"unscreened_plasma_energy_of_free_electrons_eV": 2.21, "least_unscreened_plasma_energy_over_polarisations_eV": 2.04, "polarisation_of_plasmon_and_onset": "along c", "lowest_plasmon_eV": 19.23, "interband_onset_eV": null, "reflectance_percent": {"450 nm": 54, "550 nm": 53, "633 nm": 55, "650 nm": 54}, "permittivity_at_633_nm": {"ε1": 17, "ε2": 28}, "interband_ε2": {"0.5 eV": 36, "0.75 eV": 28, "1 eV": 24, "1.25 eV": 19, "1.5 eV": 19, "2 eV": 29, "3 eV": 18, "5 eV": 15}, "colour_CIELAB": {"L*": 78, "a*": 1, "b*": 0, "C*": 1}, "sunlight_absorbed_by_an_opaque_piece_percent": 48, "daylight_through_a_10_nm_film_percent": 16, "width_of_hyperbolic_range_eV": 0.0, "absorption_of_a_small_sphere_in_water_um2_per_um3": {"400 to 700 nm": 9.4, "700 to 1350 nm": 3.1}, "mean_interband_ε2_from_800_to_2500_nm": 24}, "ground_state": {"method": "r²SCAN", "program": "dft", "energy_above_hull_meV_per_atom": 24, "magnetic_order": "none"}, "notes_on_the_results": {"notes": ["The free electrons' plasma energy is 2.21 eV (2.0 across c and 2.5 along c). The plasmon is given for light polarised along c, where the crystal conducts best. That polarisation's ε₁ first rises through zero at 0.38 eV, but with an ε₂ of 38 that is too damped to count as a plasmon. The lowest zero that is sharp, or has little loss, is the plasmon at 19.23 eV.", "Up to 8 eV, the mean ε₂ of the transitions between bands has local peaks of 37 at 0.6 eV and 29 at 2.0 eV. For light polarised along c, the ε₂ of the transitions between bands is already over 1 at 0.3 eV, the lowest energy that is looked at, so no onset is given. A clear window, in which it stays under 1 just above the plasmon, is looked for only where the plasmon lies under 5 eV.", "The absorption of a small sphere of it in water has no strong, clear peak between 0.5 and 5 eV, but rises to 34 μm² per μm³ by 5 eV. The sphere's plasmon needs ε₁ near −3.5 and a small ε₂.", "From 4.51 eV to 5.20 eV, ε₁ is negative for one polarisation and positive for another, and that is the widest of several such stretches. But to count as hyperbolic it has to be larger in size than ε₂ in both, and no such range is 0.05 eV wide. Within that stretch it comes nearest at 4.83 eV, where ε is 2.9 + 16i across c and −2.8 + 15i along c."]}, "run_times": {"this_property": ["r²SCAN single point with independent-particle optics (8 atoms, 486 k-points, 98 bands, k·p interpolation between the k-points): 45 s on 4 vCPUs (AMD EPYC)."]}}